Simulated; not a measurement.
{"formula": "Pr2O2Te", "space_group": "I4/mmm", "property": "effective masses", "method": {"name": "r²SCAN without spin–orbit coupling or phonons, as the bare bands' conductivity masses, averaged over each edge's carriers at 300 K", "program": "Our DFT code and BoltzTraP2 26.3.1"}, "notes": ["A carrier's mass is the harmonic mean over directions.", "The distance to the next band is the least at one k-point, among the states within 0.1 eV of the edge.", "Spin–orbit coupling on its heavy atoms can change the masses markedly.", "Real 4f levels, which are left out, can lie within the gap, and then take the place of a band edge.", "Coordinates of k are in the reciprocal axes of the conventional cell.", "The remaining notes are on the crystal's structure and ground state.", "Pr is calculated as trivalent, with its 4f electrons held in the core, so their moment and levels are left out. Its PAW file is pslibrary's, regenerated with an added f projector that was set by agreement with VASP.", "The gap in r²SCAN is usually too narrow, but the 4f levels that are left out, above all Pr's and Tb's, can really lie inside a wide gap, and make the real one narrower still.", "With spin–orbit coupling a gap in r²SCAN is usually too narrow, so it needn't be nearer the real one than the gap without.", "The ground state's values with spin–orbit coupling are our DFT code's without it, plus the changes that VASP finds in r²SCAN, since our DFT code can't add it with our PAW files that hold 4f electrons in the core."], "caution": "Some of these results are doubtful; see the notes after them.", "structure": {"cell": {"a": 4.097, "c": 13.063}, "sites": [["Pr", "4e", 0, 0, 0.3406], ["O", "4d", 0, 0.5, 0.25], ["Te", "2a", 0, 0, 0]], "relaxed_in": "r²SCAN", "starting_structure": "a measured one from the Crystallography Open Database"}, "values": {"electron_mass_mₑ": 3.2, "electron_masses_by_direction_mₑ": {"in the ab plane": 2.5, "along c": 7.2}, "electron_density_of_states_mass_mₑ": 6.6, "effective_density_of_conduction_states_at_300_K_per_cm3": 4.3e+20, "conduction_bottom_at": "near k = (0.42, 0.42, 0.92)", "distance_to_the_next_conduction_band_eV": 1.14, "hole_mass_mₑ": 0.53, "hole_masses_by_direction_mₑ": {"in the ab plane": 0.38, "along c": 2.6}, "hole_density_of_states_mass_mₑ": 2.8, "effective_density_of_valence_states_at_300_K_per_cm3": 1.1e+20, "valence_top_at": "near k = (0.37, 0, 0)", "distance_to_the_next_valence_band_eV": 0.8}, "ground_state": {"method": "r²SCAN", "program": "our DFT code", "energy_above_hull_meV_per_atom": 0, "magnetic_order_without_4f_moments": "none"}, "notes_on_the_results": {"notes": ["HSE06 puts the conduction bottom at zone-boundary point k = (0.5, 0.5, 0), so the electrons' masses may differ from these.", "The remaining notes are on the crystal's structure and ground state.", "The ground state's band edges weren't searched for again with spin–orbit coupling, so its gap with that may be too wide."], "on_the_method": {"known_error": "We have no test on bands as narrow as its electrons', whose masses depend strongly on the functional, and whose real carriers often hop as small polarons."}}, "run_times": {"this_property": ["Our DFT code, r²SCAN single point with band energies, 7 runs (5 atoms, 100 k-points): from 6 s (bands at 2 k-points) to 13 s (bands at 320 k-points) on 4 vCPUs (AMD EPYC), summing to 69 s.", "BoltzTraP2, band interpolation and Boltzmann transport (5 atoms, 3 bands, 800 irreducible k-points): 32 s on 4 vCPUs (AMD EPYC).", "Together these used 6.7 vCPU-minutes."]}}